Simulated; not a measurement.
{"material": "amorphous MgO on Si", "family": "amorphous insulators on silicon, germanium and other cubic channels", "design": {"channel": "Si", "host": "Mg", "guest": null, "share": 0.3, "nitrogen": 0}, "what": "one periodic stack of amorphous MgO and Si(001), with two interfaces", "formula": "Mg73O89Si88", "method": "A stack is periodic, with two abrupt interfaces on Si(001), and has no native oxide, interlayer, hydrogen or fixed charge. The insulator has just enough extra anions to take the electrons of the faces' cut bonds. The insulator was melted and quenched between the faces by the learned potential PET-MAD, with every mass set to 25 u, under restraints that keep the channel whole, its back bonds free of anions, the anions apart and the film unpolarised. Then r²SCAN relaxed it for up to about eight steps at one k-point, with the channel's inner planes held, and lined up the two sides by the potentials at their atoms. The insulator's edges are medians over 6 cells of the glass alone, which PET-MAD quenched and r²SCAN relaxed. They are from PBE0 with 1/ε∞ of exact exchange, in one snapshot of PET-MAD's zero-point and 300 K vibrations. The channel's edges are HSE06's at r²SCAN's lattice, with the valence edge raised as spin–orbit coupling raises r²SCAN's. The code is our DFT code, but for the channel's lattice and spin–orbit shift and the glass's ε∞, which are VASP's.", "check_against_measurements": {"summary": "This method failed its check, against internal photoemission from one group on 12 channels and photoemission from seven groups on silicon. Between channels, a change in the insulator's conduction edge over the channel's valence edge was 0.68 eV off (root mean square), where 0.5 was allowed and predicting no change gives 0.70. A change of insulator was 0.69 eV off for electrons, against 0.64, and 0.87 for holes, against 0.92. Without silica, both were about twice as far off as predicting no change. Against internal photoemission, the conduction edges of insulators other than silica lay 0.5 eV too low on silicon, on average, and 0.5 eV too high on germanium. Barriers for holes were 0.7 eV too high on average, and Al₂O₃'s and HfO₂'s on silicon 0.9 to 2.3 eV too high. Nine of the alloy channels weren't compared, SiGe among them. The channel's gap, which the barrier for electrons subtracts, is unchecked, as are the density, the permittivity and the bonds.", "properties": {}}, "caveats": ["The potential feels no long-range field, and it sets where the ions near the interface end up, and so the interface's dipole. Melting eight pairs again in r²SCAN moved their mean barriers by up to 0.7 eV, and the standard errors leave that out.", "A stack has a gap if r²SCAN gives it over 0.3 eV at its one k-point. The others are averaged in, and the mean is unsound if they are the majority.", "By our own rule, a cell is partly crystallised if its cations' strongest Bragg peak is over half a perfect crystal's. Glassy ones have 0.15 to 0.4 of it, and some lie between.", "The hybrid's gaps of these glasses can miss those of real films by about 2 eV either way. Silica's is 9.9 eV against a measured 8.9 (Afanas'ev and Stesmans, 2000)."], "against_photoemission": "In this design's mean, the insulator's conduction edge over the channel's valence edge is 0.89 eV below one group's measured value, and the barrier for holes is 0.45 eV above what follows from that group's gap of the insulator.", "this_stack": {"electron_barrier_ev": 1.459, "hole_barrier_ev": 3.085, "r2scan_gap_at_one_k_point_ev": 1.229}, "mean_of_all_stacks": {"electron_barrier_ev": 1.363, "hole_barrier_ev": 3.18, "percent_with_a_gap": 100.0}, "partly_crystallised": false, "strongest_bragg_peak_of_the_cations": 0.217, "mean_atom_of_the_channel_faces": {"bonds_to_insulator_anions": 2.0, "bonds_to_insulator_cations": 0.188, "bonds_along_the_face": 0.0, "share_with_under_four_bonds": 0.0}, "largest_force_left_ev_angstrom": 0.121, "quench_ps": 14.1, "structure_from_learned_potential": {"lattice_angstrom": [[10.88, 0.0, 0.0], [0.0, 10.88, 0.0], [0.0, 0.0, 31.553]], "sites_fractional": [["Si", 0.0105, 0.0352, 0.431], ["Si", 0.2281, 0.2429, 0.4286], ["Si", 0.0096, 0.5391, 0.4312], ["Si", 0.2202, 0.7392, 0.4294], ["Si", 0.521, 0.0201, 0.4357], ["Si", 0.7314, 0.2405, 0.4331], ["Si", 0.5074, 0.529, 0.435], ["Si", 0.7234, 0.734, 0.4322], ["Si", 0.1178, 0.3873, 0.3892], ["Si", 0.3747, 0.1254, 0.3912], ["Si", 0.1146, 0.8837, 0.3878], ["Si", 0.3682, 0.6294, 0.3893], ["Si", 0.6192, 0.3834, 0.3922], ["Si", 0.8692, 0.1355, 0.388], ["Si", 0.6211, 0.8792, 0.3899], ["Si", 0.8695, 0.6366, 0.387], ["Si", 0.9997, 0.2555, 0.3452], ["Si", 0.252, 0.0006, 0.3459], ["Si", 0.9974, 0.755, 0.3439], ["Si", 0.2502, 0.501, 0.3452], ["Si", 0.4999, 0.2524, 0.3471], ["Si", 0.7503, 0.9999, 0.3459], ["Si", 0.4975, 0.7525, 0.3459], ["Si", 0.7492, 0.4997, 0.3462], ["Si", 0.125, 0.125, 0.3017], ["Si", 0.375, 0.375, 0.3017], ["Si", 0.125, 0.625, 0.3017], ["Si", 0.375, 0.875, 0.3017], ["Si", 0.625, 0.125, 0.3017], ["Si", 0.875, 0.375, 0.3017], ["Si", 0.625, 0.625, 0.3017], ["Si", 0.875, 0.875, 0.3017], ["Si", 0.0, 0.0, 0.2586], ["Si", 0.25, 0.25, 0.2586], ["Si", 0.0, 0.5, 0.2586], ["Si", 0.25, 0.75, 0.2586], ["Si", 0.5, 0.0, 0.2586], ["Si", 0.75, 0.25, 0.2586], ["Si", 0.5, 0.5, 0.2586], ["Si", 0.75, 0.75, 0.2586], ["Si", 0.125, 0.375, 0.2155], ["Si", 0.375, 0.125, 0.2155], ["Si", 0.125, 0.875, 0.2155], ["Si", 0.375, 0.625, 0.2155], ["Si", 0.625, 0.375, 0.2155], ["Si", 0.875, 0.125, 0.2155], ["Si", 0.625, 0.875, 0.2155], ["Si", 0.875, 0.625, 0.2155], ["Si", 0.0, 0.25, 0.1724], ["Si", 0.25, 0.0, 0.1724], ["Si", 0.0, 0.75, 0.1724], ["Si", 0.25, 0.5, 0.1724], ["Si", 0.5, 0.25, 0.1724], ["Si", 0.75, 0.0, 0.1724], ["Si", 0.5, 0.75, 0.1724], ["Si", 0.75, 0.5, 0.1724], ["Si", 0.125, 0.125, 0.1293], ["Si", 0.375, 0.375, 0.1293], ["Si", 0.125, 0.625, 0.1293], ["Si", 0.375, 0.875, 0.1293], ["Si", 0.625, 0.125, 0.1293], ["Si", 0.875, 0.375, 0.1293], ["Si", 0.625, 0.625, 0.1293], ["Si", 0.875, 0.875, 0.1293], ["Si", 0.9985, 0.0009, 0.0844], ["Si", 0.2521, 0.2498, 0.0866], ["Si", 0.0016, 0.5, 0.0895], ["Si", 0.25, 0.7512, 0.0839], ["Si", 0.5091, 0.9908, 0.0876], ["Si", 0.7527, 0.2496, 0.0855], ["Si", 0.5044, 0.4974, 0.0839], ["Si", 0.7526, 0.7467, 0.0831], ["Si", 0.1282, 0.3858, 0.0464], ["Si", 0.3879, 0.123, 0.0487], ["Si", 0.1287, 0.8864, 0.0394], ["Si", 0.377, 0.6198, 0.0403], ["Si", 0.6401, 0.3792, 0.0399], ["Si", 0.8727, 0.1243, 0.0403], ["Si", 0.6266, 0.8708, 0.0382], ["Si", 0.8894, 0.6183, 0.043], ["Si", 0.9967, 0.2713, 0.0052], ["Si", 0.2884, 0.9943, 0.0002], ["Si", 0.0247, 0.7328, 0.0001], ["Si", 0.2258, 0.5204, 0.9971], ["Si", 0.5222, 0.2328, 0.0045], ["Si", 0.7261, 0.0197, 0.9946], ["Si", 0.4771, 0.7629, 0.9958], ["Si", 0.796, 0.4765, 0.9958], ["Mg", 0.6422, 0.1469, 0.508], ["O", 0.8661, 0.8397, 0.6583], ["Mg", 0.3215, 0.6228, 0.5878], ["O", 0.7723, 0.265, 0.4819], ["O", 0.7631, 0.5486, 0.9525], ["O", 0.2814, 0.4492, 0.8537], ["Mg", 0.3505, 0.5948, 0.6868], ["O", 0.3602, 0.862, 0.9861], ["Mg", 0.5527, 0.5957, 0.5246], ["O", 0.532, 0.7676, 0.5398], ["O", 0.9282, 0.5053, 0.4714], ["Mg", 0.2736, 0.0244, 0.8946], ["Mg", 0.4916, 0.5893, 0.7526], ["O", 0.2164, 0.1527, 0.6494], ["Mg", 0.8815, 0.6536, 0.9132], ["O", 0.0596, 0.8187, 0.5355], ["O", 0.1495, 0.6504, 0.9813], ["Mg", 0.8298, 0.3849, 0.6278], ["O", 0.4858, 0.2753, 0.7312], ["Mg", 0.5113, 0.0943, 0.7348], ["Mg", 0.215, 0.779, 0.7503], ["Mg", 0.7741, 0.7511, 0.7559], ["Mg", 0.2694, 0.2618, 0.9499], ["Mg", 0.6688, 0.8678, 0.5228], ["Mg", 0.3915, 0.8473, 0.514], ["Mg", 0.0551, 0.2912, 0.7699], ["Mg", 0.1771, 0.7336, 0.6497], ["Mg", 0.6584, 0.3222, 0.8583], ["Mg", 0.1009, 0.6489, 0.5239], ["O", 0.5045, 0.9766, 0.4853], ["O", 0.2992, 0.0771, 0.9579], ["O", 0.6259, 0.1303, 0.4437], ["Mg", 0.2169, 0.2828, 0.8477], ["O", 0.7389, 0.3475, 0.6832], ["O", 0.488, 0.7044, 0.8202], ["Mg", 0.9751, 0.9078, 0.9203], ["O", 0.224, 0.233, 0.7884], ["O", 0.773, 0.7787, 0.4786], ["Mg", 0.957, 0.7044, 0.6879], ["Mg", 0.72, 0.5296, 0.6928], ["O", 0.0489, 0.2676, 0.8645], ["O", 0.9786, 0.9869, 0.4781], ["O", 0.262, 0.2825, 0.5655], ["Mg", 0.1782, 0.5312, 0.8971], ["O", 0.4525, 0.5003, 0.4818], ["Mg", 0.3971, 0.1225, 0.6433], ["Mg", 0.2333, 0.9956, 0.6839], ["Mg", 0.1483, 0.8232, 0.8586], ["O", 0.2219, 0.0457, 0.5327], ["Mg", 0.0045, 0.0133, 0.7412], ["O", 0.9605, 0.1338, 0.785], ["Mg", 0.3721, 0.333, 0.7744], ["O", 0.4502, 0.2797, 0.963], ["O", 0.8024, 0.7867, 0.5642], ["Mg", 0.4917, 0.8406, 0.7762], ["O", 0.6917, 0.1343, 0.7445], ["O", 0.8461, 0.6144, 0.724], ["O", 0.3907, 0.742, 0.7344], ["O", 0.2703, 0.8175, 0.4698], ["O", 0.0305, 0.6326, 0.6364], ["O", 0.9961, 0.5415, 0.8824], ["O", 0.003, 0.2804, 0.5385], ["Mg", 0.4308, 0.3652, 0.8719], ["Mg", 0.7851, 0.1758, 0.6915], ["Mg", 0.8725, 0.1627, 0.5608], ["O", 0.1433, 0.6615, 0.7089], ["O", 0.4437, 0.0127, 0.787], ["Mg", 0.633, 0.3113, 0.771], ["Mg", 0.4829, 0.1268, 0.9245], ["O", 0.6807, 0.7148, 0.8842], ["Mg", 0.3153, 0.6142, 0.8265], ["Mg", 0.9937, 0.6463, 0.8276], ["O", 0.1799, 0.0005, 0.8398], ["O", 0.7106, 0.9746, 0.8357], ["Mg", 0.7371, 0.8802, 0.6151], ["O", 0.085, 0.2241, 0.9665], ["O", 0.8086, 0.6663, 0.8099], ["O", 0.3599, 0.7298, 0.644], ["O", 0.641, 0.5035, 0.7688], ["O", 0.265, 0.2925, 0.4752], ["Mg", 0.0259, 0.0952, 0.8405], ["O", 0.7869, 0.365, 0.8198], ["Mg", 0.7879, 0.8126, 0.8471], ["Mg", 0.258, 0.7704, 0.9396], ["O", 0.4531, 0.9718, 0.887], ["Mg", 0.0816, 0.2435, 0.677], ["O", 0.956, 0.7931, 0.8692], ["O", 0.6142, 0.6339, 0.4458], ["O", 0.1754, 0.9566, 0.7412], ["O", 0.158, 0.705, 0.8046], ["O", 0.5756, 0.4722, 0.8786], ["O", 0.708, 0.5056, 0.5286], ["O", 0.6095, 0.1181, 0.9841], ["Mg", 0.6191, 0.1463, 0.6045], ["Mg", 0.1589, 0.9142, 0.5786], ["Mg", 0.3788, 0.1374, 0.5495], ["O", 0.2702, 0.4988, 0.6401], ["Mg", 0.1024, 0.4847, 0.6626], ["O", 0.4628, 0.0341, 0.5929], ["O", 0.2409, 0.4494, 0.952], ["Mg", 0.6127, 0.5896, 0.9231], ["Mg", 0.3654, 0.3771, 0.6083], ["Mg", 0.5335, 0.0775, 0.8386], ["Mg", 0.9729, 0.9825, 0.6437], ["Mg", 0.142, 0.1997, 0.5096], ["O", 0.9559, 0.5577, 0.5519], ["O", 0.2204, 0.5304, 0.5447], ["Mg", 0.5069, 0.7972, 0.8809], ["O", 0.1369, 0.9026, 0.6423], ["O", 0.122, 0.1373, 0.4447], ["O", 0.2985, 0.8006, 0.5661], ["Mg", 0.1455, 0.5264, 0.754], ["O", 0.3301, 0.5092, 0.7633], ["O", 0.7212, 0.049, 0.6489], ["Mg", 0.7474, 0.9258, 0.6983], ["O", 0.7763, 0.9738, 0.9497], ["O", 0.5906, 0.7988, 0.6347], ["Mg", 0.9104, 0.9176, 0.5359], ["O", 0.7487, 0.0294, 0.5403], ["O", 0.267, 0.6911, 0.8851], ["Mg", 0.9886, 0.2085, 0.9171], ["O", 0.5113, 0.28, 0.8197], ["O", 0.9273, 0.0637, 0.8915], ["Mg", 0.6156, 0.3817, 0.5621], ["O", 0.0082, 0.4707, 0.7925], ["O", 0.6243, 0.8317, 0.7323], ["Mg", 0.0796, 0.4305, 0.5696], ["O", 0.7507, 0.2758, 0.5852], ["O", 0.9466, 0.7648, 0.9584], ["Mg", 0.638, 0.5926, 0.8323], ["O", 0.156, 0.9003, 0.9186], ["O", 0.0964, 0.38, 0.7158], ["O", 0.7557, 0.554, 0.6302], ["Mg", 0.8864, 0.6553, 0.6012], ["O", 0.4953, 0.7109, 0.9476], ["Mg", 0.4492, 0.8494, 0.5986], ["O", 0.0239, 0.346, 0.6263], ["Mg", 0.7934, 0.0467, 0.785], ["Mg", 0.7489, 0.0478, 0.8929], ["O", 0.8626, 0.9077, 0.7495], ["O", 0.4809, 0.514, 0.5797], ["O", 0.5317, 0.5409, 0.6853], ["Mg", 0.2632, 0.0515, 0.7876], ["O", 0.1184, 0.638, 0.451], ["O", 0.4169, 0.0036, 0.6893], ["Mg", 0.8244, 0.6409, 0.5183], ["Mg", 0.143, 0.9235, 0.4951], ["Mg", 0.122, 0.1908, 0.5954], ["O", 0.4944, 0.2694, 0.6316], ["O", 0.6244, 0.1723, 0.8887], ["Mg", 0.4841, 0.8267, 0.6865], ["Mg", 0.582, 0.6174, 0.6262], ["O", 0.3279, 0.2146, 0.8909], ["O", 0.521, 0.2439, 0.5375], ["O", 0.995, 0.0468, 0.5849], ["Mg", 0.9469, 0.4021, 0.8463], ["O", 0.963, 0.112, 0.6896], ["Mg", 0.8275, 0.5057, 0.7763], ["Mg", 0.5503, 0.3538, 0.6818], ["O", 0.8923, 0.3628, 0.9815], ["Mg", 0.3321, 0.4069, 0.5171], ["Mg", 0.861, 0.3977, 0.5148]]}, "structure_after_r2scan": {"lattice_angstrom": [[10.88, 0.0, 0.0], [0.0, 10.88, 0.0], [0.0, 0.0, 31.553]], "sites_fractional": [["Si", 0.01, 0.0288, 0.4312], ["Si", 0.226, 0.2378, 0.4279], ["Si", 0.0083, 0.5344, 0.4298], ["Si", 0.2201, 0.733, 0.428], ["Si", 0.5158, 0.0189, 0.4344], ["Si", 0.7296, 0.235, 0.4331], ["Si", 0.5085, 0.5254, 0.4337], ["Si", 0.7244, 0.7303, 0.4311], ["Si", 0.1172, 0.3833, 0.3888], ["Si", 0.3725, 0.1242, 0.3901], ["Si", 0.1146, 0.8799, 0.3874], ["Si", 0.3685, 0.6256, 0.3884], ["Si", 0.62, 0.3797, 0.392], ["Si", 0.8688, 0.1313, 0.3884], ["Si", 0.6199, 0.8772, 0.39], ["Si", 0.8696, 0.6338, 0.3859], ["Si", 0.9983, 0.2526, 0.3451], ["Si", 0.2503, 0.9987, 0.3453], ["Si", 0.9967, 0.7533, 0.3433], ["Si", 0.2486, 0.4986, 0.3447], ["Si", 0.4996, 0.2509, 0.3465], ["Si", 0.7489, 0.9984, 0.3456], ["Si", 0.4972, 0.7508, 0.3455], ["Si", 0.7482, 0.4978, 0.3457], ["Si", 0.125, 0.125, 0.3017], ["Si", 0.375, 0.375, 0.3017], ["Si", 0.125, 0.625, 0.3017], ["Si", 0.375, 0.875, 0.3017], ["Si", 0.625, 0.125, 0.3017], ["Si", 0.875, 0.375, 0.3017], ["Si", 0.625, 0.625, 0.3017], ["Si", 0.875, 0.875, 0.3017], ["Si", 0.0, 0.0, 0.2586], ["Si", 0.25, 0.25, 0.2586], ["Si", 0.0, 0.5, 0.2586], ["Si", 0.25, 0.75, 0.2586], ["Si", 0.5, 0.0, 0.2586], ["Si", 0.75, 0.25, 0.2586], ["Si", 0.5, 0.5, 0.2586], ["Si", 0.75, 0.75, 0.2586], ["Si", 0.125, 0.375, 0.2155], ["Si", 0.375, 0.125, 0.2155], ["Si", 0.125, 0.875, 0.2155], ["Si", 0.375, 0.625, 0.2155], ["Si", 0.625, 0.375, 0.2155], ["Si", 0.875, 0.125, 0.2155], ["Si", 0.625, 0.875, 0.2155], ["Si", 0.875, 0.625, 0.2155], ["Si", 0.0, 0.25, 0.1724], ["Si", 0.25, 0.0, 0.1724], ["Si", 0.0, 0.75, 0.1724], ["Si", 0.25, 0.5, 0.1724], ["Si", 0.5, 0.25, 0.1724], ["Si", 0.75, 0.0, 0.1724], ["Si", 0.5, 0.75, 0.1724], ["Si", 0.75, 0.5, 0.1724], ["Si", 0.125, 0.125, 0.1293], ["Si", 0.375, 0.375, 0.1293], ["Si", 0.125, 0.625, 0.1293], ["Si", 0.375, 0.875, 0.1293], ["Si", 0.625, 0.125, 0.1293], ["Si", 0.875, 0.375, 0.1293], ["Si", 0.625, 0.625, 0.1293], ["Si", 0.875, 0.875, 0.1293], ["Si", 0.9997, 0.9993, 0.0844], ["Si", 0.2538, 0.2474, 0.0869], ["Si", 0.0025, 0.4982, 0.0894], ["Si", 0.2505, 0.7492, 0.0844], ["Si", 0.5094, 0.9898, 0.0875], ["Si", 0.7535, 0.2484, 0.0852], ["Si", 0.5059, 0.495, 0.0844], ["Si", 0.7541, 0.7451, 0.0838], ["Si", 0.1286, 0.3802, 0.0467], ["Si", 0.3869, 0.1203, 0.0481], ["Si", 0.1285, 0.8816, 0.0394], ["Si", 0.3758, 0.615, 0.0419], ["Si", 0.6382, 0.3764, 0.0391], ["Si", 0.8733, 0.1213, 0.0401], ["Si", 0.6275, 0.8667, 0.0388], ["Si", 0.888, 0.616, 0.0433], ["Si", 0.9964, 0.2688, 0.0047], ["Si", 0.2882, 0.9872, 0.0006], ["Si", 0.0273, 0.7252, 0.0006], ["Si", 0.2277, 0.5129, 0.9979], ["Si", 0.5229, 0.2264, 0.0035], ["Si", 0.7267, 0.0139, 0.9952], ["Si", 0.477, 0.7558, 0.998], ["Si", 0.7954, 0.4748, 0.996], ["Mg", 0.6353, 0.138, 0.5076], ["O", 0.8667, 0.8213, 0.6593], ["Mg", 0.3243, 0.6065, 0.5867], ["O", 0.7704, 0.258, 0.482], ["O", 0.7657, 0.5425, 0.9512], ["O", 0.2841, 0.4333, 0.8532], ["Mg", 0.3497, 0.5758, 0.6855], ["O", 0.3638, 0.8573, 0.9865], ["Mg", 0.5566, 0.5859, 0.524], ["O", 0.5372, 0.7589, 0.537], ["O", 0.9259, 0.5007, 0.4699], ["Mg", 0.2721, 0.0105, 0.8938], ["Mg", 0.491, 0.5706, 0.7523], ["O", 0.2152, 0.1304, 0.6479], ["Mg", 0.898, 0.6341, 0.9146], ["O", 0.0622, 0.8034, 0.5348], ["O", 0.1509, 0.6419, 0.9819], ["Mg", 0.8284, 0.3637, 0.6279], ["O", 0.484, 0.2524, 0.7298], ["Mg", 0.5109, 0.0728, 0.7333], ["Mg", 0.2139, 0.7587, 0.7493], ["Mg", 0.7745, 0.7302, 0.756], ["Mg", 0.2699, 0.2527, 0.9493], ["Mg", 0.6786, 0.8542, 0.5236], ["Mg", 0.3956, 0.8369, 0.5118], ["Mg", 0.0545, 0.271, 0.7692], ["Mg", 0.1745, 0.7121, 0.6488], ["Mg", 0.6598, 0.3043, 0.8581], ["Mg", 0.1072, 0.6339, 0.5239], ["O", 0.4918, 0.9783, 0.4837], ["O", 0.2942, 0.0667, 0.9573], ["O", 0.6228, 0.1264, 0.4428], ["Mg", 0.2181, 0.2673, 0.8468], ["O", 0.7373, 0.3256, 0.6831], ["O", 0.4847, 0.6785, 0.8144], ["Mg", 0.9797, 0.8903, 0.9189], ["O", 0.2241, 0.2138, 0.7877], ["O", 0.7765, 0.7695, 0.4776], ["Mg", 0.9545, 0.682, 0.687], ["Mg", 0.7184, 0.5077, 0.6941], ["O", 0.051, 0.2476, 0.8639], ["O", 0.9802, 0.9788, 0.4784], ["O", 0.2578, 0.2667, 0.5649], ["Mg", 0.1904, 0.5204, 0.8968], ["O", 0.4552, 0.4954, 0.4806], ["Mg", 0.3961, 0.1033, 0.6416], ["Mg", 0.2341, 0.9734, 0.6825], ["Mg", 0.1539, 0.8059, 0.8576], ["O", 0.2191, 0.0334, 0.533], ["Mg", 0.0044, 0.9919, 0.7405], ["O", 0.9608, 0.1145, 0.7839], ["Mg", 0.3714, 0.3124, 0.7726], ["O", 0.4511, 0.269, 0.9613], ["O", 0.807, 0.7731, 0.5642], ["Mg", 0.4899, 0.8199, 0.7731], ["O", 0.6915, 0.1121, 0.7442], ["O", 0.8466, 0.5934, 0.7242], ["O", 0.3879, 0.7216, 0.7319], ["O", 0.2716, 0.8081, 0.4687], ["O", 0.0284, 0.6108, 0.6356], ["O", 0.0089, 0.5252, 0.8822], ["O", 0.0015, 0.2669, 0.5369], ["Mg", 0.433, 0.3482, 0.871], ["Mg", 0.7853, 0.155, 0.6916], ["Mg", 0.8705, 0.1503, 0.5583], ["O", 0.1411, 0.6407, 0.7082], ["O", 0.4442, 0.9916, 0.7858], ["Mg", 0.63, 0.2899, 0.7693], ["Mg", 0.4818, 0.1119, 0.9237], ["O", 0.6591, 0.7026, 0.8807], ["Mg", 0.3161, 0.5922, 0.8227], ["Mg", 0.9944, 0.6288, 0.8269], ["O", 0.1802, 0.9822, 0.8389], ["O", 0.7115, 0.9569, 0.8354], ["Mg", 0.7384, 0.8578, 0.6165], ["O", 0.0824, 0.2204, 0.9655], ["O", 0.8069, 0.6457, 0.8103], ["O", 0.3573, 0.7105, 0.6422], ["O", 0.6419, 0.4802, 0.7665], ["O", 0.265, 0.2846, 0.4746], ["Mg", 0.0265, 0.0767, 0.8392], ["O", 0.791, 0.3502, 0.8215], ["Mg", 0.7821, 0.7918, 0.8479], ["Mg", 0.2685, 0.7589, 0.9396], ["O", 0.4485, 0.9542, 0.8859], ["Mg", 0.0803, 0.2213, 0.676], ["O", 0.9533, 0.7717, 0.8697], ["O", 0.6155, 0.63, 0.4439], ["O", 0.1761, 0.9369, 0.7401], ["O", 0.1591, 0.6884, 0.8049], ["O", 0.5771, 0.4547, 0.8787], ["O", 0.7116, 0.496, 0.5282], ["O", 0.6112, 0.1121, 0.9842], ["Mg", 0.6229, 0.1262, 0.6058], ["Mg", 0.1654, 0.8949, 0.5778], ["Mg", 0.3785, 0.124, 0.5476], ["O", 0.2688, 0.4786, 0.639], ["Mg", 0.1013, 0.4628, 0.6615], ["O", 0.4656, 0.0195, 0.5903], ["O", 0.2463, 0.4424, 0.9528], ["Mg", 0.6108, 0.5793, 0.9226], ["Mg", 0.3648, 0.3597, 0.607], ["Mg", 0.5344, 0.0563, 0.838], ["Mg", 0.9732, 0.9624, 0.6427], ["Mg", 0.1443, 0.1902, 0.5094], ["O", 0.9608, 0.5402, 0.5503], ["O", 0.226, 0.5133, 0.5437], ["Mg", 0.4861, 0.7748, 0.8764], ["O", 0.1368, 0.8818, 0.6407], ["O", 0.12, 0.1328, 0.4438], ["O", 0.3035, 0.7839, 0.5633], ["Mg", 0.1442, 0.504, 0.7522], ["O", 0.3285, 0.4886, 0.7626], ["O", 0.7191, 0.0284, 0.6495], ["Mg", 0.7488, 0.9071, 0.6992], ["O", 0.7771, 0.9656, 0.9507], ["O", 0.5898, 0.777, 0.6329], ["Mg", 0.9161, 0.9069, 0.5378], ["O", 0.7459, 0.0195, 0.5386], ["O", 0.2877, 0.6817, 0.884], ["Mg", 0.9907, 0.1871, 0.9161], ["O", 0.5122, 0.2627, 0.8188], ["O", 0.9291, 0.0435, 0.8904], ["Mg", 0.6168, 0.3689, 0.5605], ["O", 0.01, 0.4528, 0.7922], ["O", 0.6246, 0.8088, 0.7308], ["Mg", 0.0859, 0.4116, 0.5686], ["O", 0.7462, 0.2583, 0.5846], ["O", 0.9501, 0.7535, 0.9584], ["Mg", 0.6349, 0.5742, 0.8319], ["O", 0.1596, 0.8814, 0.9176], ["O", 0.0951, 0.3579, 0.7148], ["O", 0.7564, 0.5333, 0.6305], ["Mg", 0.8859, 0.6315, 0.5997], ["O", 0.4929, 0.6945, 0.9512], ["Mg", 0.4529, 0.8326, 0.5962], ["O", 0.0221, 0.3241, 0.6254], ["Mg", 0.7941, 0.0268, 0.785], ["Mg", 0.7494, 0.0297, 0.8928], ["O", 0.8625, 0.8871, 0.7503], ["O", 0.4835, 0.4994, 0.5788], ["O", 0.5303, 0.5203, 0.6843], ["Mg", 0.2639, 0.0319, 0.7867], ["O", 0.1184, 0.6314, 0.4491], ["O", 0.4177, 0.9828, 0.6872], ["Mg", 0.8314, 0.6289, 0.5158], ["Mg", 0.1434, 0.9111, 0.4949], ["Mg", 0.1204, 0.1697, 0.5942], ["O", 0.4933, 0.2507, 0.6302], ["O", 0.6242, 0.1536, 0.888], ["Mg", 0.4827, 0.8052, 0.6843], ["Mg", 0.5834, 0.5957, 0.6263], ["O", 0.328, 0.1995, 0.8902], ["O", 0.5092, 0.2444, 0.5327], ["O", 0.9893, 0.0307, 0.5841], ["Mg", 0.9524, 0.3856, 0.8468], ["O", 0.9621, 0.0901, 0.689], ["Mg", 0.8273, 0.4853, 0.7769], ["Mg", 0.5483, 0.3337, 0.6808], ["O", 0.8932, 0.363, 0.9827], ["Mg", 0.3457, 0.3892, 0.5166], ["Mg", 0.8661, 0.3888, 0.5141]]}, "definitions": "The barrier for holes is the channel's valence edge less the insulator's, and that for electrons is the insulator's conduction edge less the channel's. By our own rule, the glass's valence edge passes over one filled level for every 20 anions, which in oxides usually puts it 0.2 to 0.7 eV under the highest, and with nitrogen can put it further. Its conduction edge passes over up to as many empty levels that are spread over fewer than ten atoms.", "run_times": ["r²SCAN and HSE06 on the channel's crystal in our DFT code (8 atoms): 26 s on 16 vCPUs (Intel Xeon).", "melt, quench and vibrations of the glass with PET-MAD, 6 runs (132 atoms): 2,167 to 2,276 s each on 4 vCPUs (AMD EPYC).", "r²SCAN relaxation of the glass in our DFT code, 6 runs (132 atoms): 111 to 925 s each on 16 vCPUs (AMD EPYC, Intel Xeon).", "levels of the glass in our DFT code, once with HSE06 and twice with dielectric-dependent PBE0, 6 runs (132 atoms): 323 to 548 s each on 16 vCPUs (AMD EPYC).", "melt and quench of the insulator on the channel with PET-MAD, 10 runs (250 atoms): 1,084 to 1,593 s each on 16 vCPUs (AMD EPYC).", "r²SCAN relaxation of the stack in our DFT code, 10 runs (250 atoms): 84 to 141 s each on 16 vCPUs (AMD EPYC, Intel Xeon)."]}